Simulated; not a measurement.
{"formula": "Y6Sn2TeSe3", "space_group": "C2/m", "property": "Bader charges", "method": {"name": "r²SCAN+rVV10, with Bader's analysis of the density", "program": "our DFT code", "known_error": "In our tests on over 100 crystals, our DFT code's and VASP's mean charges of an element differed by 0.01 e in the median, and by about 0.3 e at most, in perchlorates, where our DFT code's match a calculation with all the electrons."}, "notes": ["Sites are numbered by element in the order of the structure's list, and are given only where an element's atoms differ by 0.05 e or more.", "A Bader charge is not an oxidation state: in a salt it's usually smaller, and in an alloy it also counts how the atoms share the space.", "Our own script averages the atoms' charges, and gives any maximum of the density on a bond between two like atoms of a non-metal or metalloid to those atoms.", "Electrons between the atoms, as in an electride, count as an atom's unless the density has a maximum there.", "The values leave out spin–orbit coupling."], "structure": {"cell": {"a": 18.397, "b": 4.229, "c": 8.462, "beta": 102.87}, "sites": [["Y", "4i", 0.1654, 0, 0.5863], ["Y", "4i", 0.1715, 0, 0.0859], ["Y", "4i", 0.499, 0, 0.7336], ["Sn", "4i", 0.3335, 0, 0.6672], ["Te", "2a", 0, 0, 0], ["Se", "2c", 0, 0, 0.5], ["Se", "4i", 0.3359, 0, 0.1651]], "relaxed_in": "r²SCAN+rVV10", "starting_structure": "a calculated one from the Alexandria database"}, "values": {"mean_charges_e": {"Y": 1.69, "Sn": -1.98, "Te": -1.48, "Se": -1.58}, "charges_of_unlike_sites_e": {"Se1": -1.62, "Se2": -1.55}, "mean_basin_volumes_Å3": {"Y": 16.7, "Sn": 40.3, "Te": 39.4, "Se": 33.5}}, "ground_state": {"method": "r²SCAN+rVV10", "program": "our DFT code", "energy_above_hull_meV_per_atom": 31, "magnetic_order": "none"}, "run_times": {"this_property": ["Our DFT code, r²SCAN+rVV10 single point with Bader charges (12 atoms, 288 k-points): 23 s on 16 vCPUs (AMD EPYC)."]}}